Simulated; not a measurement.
{"formula": "MgWO4", "space_group": "P2/c", "property": "the elastic constants, and the bulk, shear and Young's moduli", "method": {"name": "small strains, starting from the crystal as relaxed in rev-vdW-DF2", "program": "VASP 6.6.1", "run_in": "rev-vdW-DF2", "as_run": ["VASP strained the relaxed crystal, in rev-vdW-DF2."], "in_general": "The cell is strained slightly along each independent direction, its atoms are relaxed, and the elastic constants are read from the stresses, in the ground state's own method and magnetic order. The moduli are Hill's means for a dense polycrystal at 0 K. They say how a perfect crystal gives at first, and nothing of when it yields or breaks. Our DFT code, VASP or ABINIT gives the forces and stresses, and our own scripts fit the constants to them. Outside our DFT code they also relax the atoms, and they correct VASP's stress for its cutoff."}, "notes": ["VASP strained the relaxed crystal, in rev-vdW-DF2."], "values": {"bulk_modulus_in_GPa": 141, "shear_modulus_in_GPa": 65, "Young's_modulus_in_GPa": 170}, "structure": {"cell": {"a": 4.702, "b": 5.712, "c": 4.948, "beta": 90.52}, "sites": [["Mg", "2e", 0, 0.1713, 0.25], ["W", "2f", 0.5, 0.6815, 0.25], ["O", "4g", 0.2424, 0.1227, 0.5996], ["O", "4g", 0.2835, 0.3928, 0.0642]], "relaxed_in": "rev-vdW-DF2", "starting_structure": "a measured one from the Crystallography Open Database"}, "notes_on_the_results": {"notes": ["Elastic constants in GPa (atoms relaxed under strains of about 1%, x along a and y in the plane of a and b): C₁₁ = 216, C₁₂ = 97.8, C₁₃ = 98.0, C₂₂ = 218, C₂₃ = 89.2, C₃₃ = 278, C₄₄ = 75.1, C₅₅ = 87.5, C₆₆ = 44.5, C₁₅ = 10.6, C₂₅ = −4.7, C₃₅ = 23.8, C₄₆ = −20.8.", "A polycrystal, by Hill's mean: bulk modulus 141 GPa, shear modulus 65.3 GPa, Young's modulus 170 GPa, Poisson's ratio 0.30."]}, "run_times": {"this_calculation": ["The learned potential PET-OMat, finite-difference Hessian to precondition DFT's relaxation, 9 runs (12 atoms): 8 to 11 s each on 4 vCPUs, summing to 88 s.", "VASP, rev-vdW-DF2 relaxation in a fixed cell for the elastic constants, 9 runs (12 atoms, 150 k-points): from 3.0 min (2 steps) to 14 min (5 steps) on 16 vCPUs, summing to 57 min.", "Together these used 15 vCPU-hours."]}}